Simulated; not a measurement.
{"series": "On fluorinated monoclinic HfO₂(-111), with 18.3 F per nm², GaL₃ hands one L to one Hf atom, and leaves with one of the surface's halogen atoms", "what_changes": "the ligand L", "about": "These values are gathered from the members' own records, and the series may have further members that aren't given here. A pair of members is compared in the methods that have both. The methods disagree on it if two put it in opposite orders, each by more than any stated margin, and it's otherwise too close to tell if one is within that margin. Signs are counted likewise. A percentage is null where the mean size is within the margin. Agreement between methods doesn't show that they're right.", "quantities": [{"quantity": "the barrier from the lowest earlier minimum on the surface to the saddle, in eV", "methods_and_checks": ["A model of a step in thermal atomic layer etching. Materials and reagents are varied systematically, so this pair needn't be a known or workable etch. A star marks what is bound to the surface. Each gas is the one written molecule, though some would condense or form dimers, as those of Al and Ga do strongly. Plane-wave PAW DFT on slabs in the DFT code, with no zero-point terms. A learned potential proposed the structures, r²SCAN+rVV10 converged them, and any other method is a single point on those. This sort missed our check against the temperatures at which chlorosilanes begin to exchange Cl for F on fluoride powders, which tests only an order. Over 14 cases, the path's highest point over the free reagent in r²SCAN+rVV10 put 16 of 22 like pairs (73%) in the measured order, where the mark was 75% and chance gives 50%. No other reagent or sort of surface was tested. Si(CH₃)₄, which doesn't react, lay above SiCl₄ on 5 of the 5 fluorides that have both values, where the mark was 5 of 6. No single step's measured barrier was found. RPBE has no dispersion term, so can put a state that dispersion binds, as it does a large adsorbed molecule, far too high. The methods' agreement is therefore also counted without it. A search with twice the effort and another seed led DFT to a highest saddle or a product over 0.1 eV lower in 8 of 28 repeated cases (by up to 1.19 eV), and to another sort of outcome in 3. On bare oxides alone, it found a lower one in 4 of 7. "], "members": [{"member": "CH₃", "note": "F* + Ga(CH₃)₃ → CH₃* + GaF(CH₃)₂. Ga goes to a terminal F of the same Hf atom. In r²SCAN+rVV10 this path's own products lie 0.9 eV above the saddle. It's on the prepared surface, which can rebuild to a lower form. Its own record lists a doubt. ", "r²SCAN+rVV10": 0.65, "HSE06-D3(BJ)": 0.65, "rev-vdW-DF2": 0.65, "RPBE": 0.9, "ωB97M-V": 0.71}, {"member": "Cl", "note": "F* + GaCl₃ → Cl* + GaFCl₂. Ga goes to a bridging F that isn't bonded to that Hf atom. The Ga–F bond is already made at the path's start, and its forming may have a barrier. The path starts after a move of one of the surface's F, whose barrier is unknown. In r²SCAN+rVV10 this path's own products lie 1.1 eV above the saddle. It's on the prepared surface, which can rebuild to a lower form. Its own record lists a doubt.", "r²SCAN+rVV10": 0.71, "HSE06-D3(BJ)": 0.7, "rev-vdW-DF2": 0.73, "RPBE": 0.84, "ωB97M-V": 0.73}, {"member": "NMe₂", "note": "No reliable value was found."}], "agreement": {"margin": 0.03, "all methods but RPBE": {"on_each_member's_sign": {"agree": 2, "disagree": 0}, "on_each_pair's_order": {"agree": 0, "disagree": 0, "too_close_to_tell": 1}}, "all methods": {"on_each_member's_sign": {"agree": 2, "disagree": 0}, "on_each_pair's_order": {"agree": 0, "disagree": 1}}, "HSE06-D3(BJ) against r²SCAN+rVV10": {"on_each_member's_sign": {"agree": 2, "disagree": 0}, "on_each_pair's_order": {"agree": 1, "disagree": 0}, "mean_difference": -0.005, "mean_absolute_difference_as_percent_of_the_mean_size": 0.7, "mean_absolute_difference_in_changes_between_members_as_percent_of_their_mean_size": 16.7}, "rev-vdW-DF2 against r²SCAN+rVV10": {"on_each_member's_sign": {"agree": 2, "disagree": 0}, "on_each_pair's_order": {"agree": 1, "disagree": 0}, "mean_difference": 0.01, "mean_absolute_difference_as_percent_of_the_mean_size": 1.5, "mean_absolute_difference_in_changes_between_members_as_percent_of_their_mean_size": 33.3}, "ωB97M-V against r²SCAN+rVV10": {"on_each_member's_sign": {"agree": 2, "disagree": 0}, "on_each_pair's_order": {"agree": 0, "disagree": 0, "too_close_to_tell": 1}, "mean_difference": 0.04, "mean_absolute_difference_as_percent_of_the_mean_size": 5.9, "mean_absolute_difference_in_changes_between_members_as_percent_of_their_mean_size": 66.7}, "RPBE against r²SCAN+rVV10": {"on_each_member's_sign": {"agree": 2, "disagree": 0}, "on_each_pair's_order": {"agree": 0, "disagree": 1}, "mean_difference": 0.19, "mean_absolute_difference_as_percent_of_the_mean_size": 27.9, "mean_absolute_difference_in_changes_between_members_as_percent_of_their_mean_size": 200.0}}}, {"quantity": "the largest rise on the whole way from the reactants to the products, any desorption included, in eV", "methods_and_checks": ["A model of a step in thermal atomic layer etching. Materials and reagents are varied systematically, so this pair needn't be a known or workable etch. A star marks what is bound to the surface. Each gas is the one written molecule, though some would condense or form dimers, as those of Al and Ga do strongly. Plane-wave PAW DFT on slabs in the DFT code, with no zero-point terms. A learned potential proposed the structures, r²SCAN+rVV10 converged them, and any other method is a single point on those. This sort missed our check against the temperatures at which chlorosilanes begin to exchange Cl for F on fluoride powders, which tests only an order. Over 14 cases, the path's highest point over the free reagent in r²SCAN+rVV10 put 16 of 22 like pairs (73%) in the measured order, where the mark was 75% and chance gives 50%. No other reagent or sort of surface was tested. Si(CH₃)₄, which doesn't react, lay above SiCl₄ on 5 of the 5 fluorides that have both values, where the mark was 5 of 6. No single step's measured barrier was found. RPBE has no dispersion term, so can put a state that dispersion binds, as it does a large adsorbed molecule, far too high. The methods' agreement is therefore also counted without it. A search with twice the effort and another seed led DFT to a highest saddle or a product over 0.1 eV lower in 8 of 28 repeated cases (by up to 1.19 eV), and to another sort of outcome in 3. On bare oxides alone, it found a lower one in 4 of 7. "], "members": [{"member": "CH₃", "note": "F* + Ga(CH₃)₃ → CH₃* + GaF(CH₃)₂. Ga goes to a terminal F of the same Hf atom. In r²SCAN+rVV10 this path's own products lie 0.9 eV above the saddle. It's on the prepared surface, which can rebuild to a lower form. In r²SCAN+rVV10 it is the leaving molecule's desorption (with any later settling of the surface), after the exchange, from the most strongly bound state that a separate search found, into which no path was calculated. Along the path alone it's 1.58 eV. Its own record lists a doubt.", "r²SCAN+rVV10": 1.99, "HSE06-D3(BJ)": 2.18, "rev-vdW-DF2": 1.96, "RPBE": 1.93, "ωB97M-V": 1.93}, {"member": "Cl", "note": "F* + GaCl₃ → Cl* + GaFCl₂. Ga goes to a bridging F that isn't bonded to that Hf atom. The Ga–F bond is already made at the path's start, and its forming may have a barrier. The path starts after a move of one of the surface's F, whose barrier is unknown. In r²SCAN+rVV10 this path's own products lie 1.1 eV above the saddle. It's on the prepared surface, which can rebuild to a lower form. Its own record lists a doubt.", "r²SCAN+rVV10": 1.77, "HSE06-D3(BJ)": 1.75, "rev-vdW-DF2": 1.4, "RPBE": 1.24, "ωB97M-V": 1.78}, {"member": "NMe₂", "note": "No reliable value was found."}], "agreement": {"margin": 0.03, "all methods but RPBE": {"on_each_member's_sign": {"agree": 2, "disagree": 0}, "on_each_pair's_order": {"agree": 1, "disagree": 0}}, "all methods": {"on_each_member's_sign": {"agree": 2, "disagree": 0}, "on_each_pair's_order": {"agree": 1, "disagree": 0}}, "HSE06-D3(BJ) against r²SCAN+rVV10": {"on_each_member's_sign": {"agree": 2, "disagree": 0}, "on_each_pair's_order": {"agree": 1, "disagree": 0}, "mean_difference": 0.085, "mean_absolute_difference_as_percent_of_the_mean_size": 5.6, "mean_absolute_difference_in_changes_between_members_as_percent_of_their_mean_size": 95.5}, "rev-vdW-DF2 against r²SCAN+rVV10": {"on_each_member's_sign": {"agree": 2, "disagree": 0}, "on_each_pair's_order": {"agree": 1, "disagree": 0}, "mean_difference": -0.2, "mean_absolute_difference_as_percent_of_the_mean_size": 10.6, "mean_absolute_difference_in_changes_between_members_as_percent_of_their_mean_size": 154.5}, "ωB97M-V against r²SCAN+rVV10": {"on_each_member's_sign": {"agree": 2, "disagree": 0}, "on_each_pair's_order": {"agree": 1, "disagree": 0}, "mean_difference": -0.025, "mean_absolute_difference_as_percent_of_the_mean_size": 1.9, "mean_absolute_difference_in_changes_between_members_as_percent_of_their_mean_size": 31.8}, "RPBE against r²SCAN+rVV10": {"on_each_member's_sign": {"agree": 2, "disagree": 0}, "on_each_pair's_order": {"agree": 1, "disagree": 0}, "mean_difference": -0.295, "mean_absolute_difference_as_percent_of_the_mean_size": 15.7, "mean_absolute_difference_in_changes_between_members_as_percent_of_their_mean_size": 213.6}}}, {"quantity": "the saddle's energy from the gas, in eV", "methods_and_checks": ["A model of a step in thermal atomic layer etching. Materials and reagents are varied systematically, so this pair needn't be a known or workable etch. A star marks what is bound to the surface. Each gas is the one written molecule, though some would condense or form dimers, as those of Al and Ga do strongly. Plane-wave PAW DFT on slabs in the DFT code, with no zero-point terms. A learned potential proposed the structures, r²SCAN+rVV10 converged them, and any other method is a single point on those. This sort missed our check against the temperatures at which chlorosilanes begin to exchange Cl for F on fluoride powders, which tests only an order. Over 14 cases, the path's highest point over the free reagent in r²SCAN+rVV10 put 16 of 22 like pairs (73%) in the measured order, where the mark was 75% and chance gives 50%. No other reagent or sort of surface was tested. Si(CH₃)₄, which doesn't react, lay above SiCl₄ on 5 of the 5 fluorides that have both values, where the mark was 5 of 6. No single step's measured barrier was found. RPBE has no dispersion term, so can put a state that dispersion binds, as it does a large adsorbed molecule, far too high. The methods' agreement is therefore also counted without it. A search with twice the effort and another seed led DFT to a highest saddle or a product over 0.1 eV lower in 8 of 28 repeated cases (by up to 1.19 eV), and to another sort of outcome in 3. On bare oxides alone, it found a lower one in 4 of 7. "], "members": [{"member": "CH₃", "note": "F* + Ga(CH₃)₃ → CH₃* + GaF(CH₃)₂. Ga goes to a terminal F of the same Hf atom. In r²SCAN+rVV10 this path's own products lie 0.9 eV above the saddle. It's on the prepared surface, which can rebuild to a lower form. Its own record lists a doubt.", "r²SCAN+rVV10": 0.06, "HSE06-D3(BJ)": 0.01, "rev-vdW-DF2": 0.23, "RPBE": 1.15, "ωB97M-V": 0.1}, {"member": "Cl", "note": "F* + GaCl₃ → Cl* + GaFCl₂. Ga goes to a bridging F that isn't bonded to that Hf atom. The Ga–F bond is already made at the path's start, and its forming may have a barrier. The path starts after a move of one of the surface's F, whose barrier is unknown. In r²SCAN+rVV10 this path's own products lie 1.1 eV above the saddle. It's on the prepared surface, which can rebuild to a lower form. Its own record lists a doubt.", "r²SCAN+rVV10": -0.29, "HSE06-D3(BJ)": -0.34, "rev-vdW-DF2": 0.08, "RPBE": 1.24, "ωB97M-V": -0.3}, {"member": "NMe₂", "note": "F* + Ga(NMe₂)₃ → NMe₂* + GaF(NMe₂)₂. NMe₂ is dimethylamide. Ga goes to a terminal F of the same Hf atom. The Ga–F bond is already made at the path's start, and its forming may have a barrier. In r²SCAN+rVV10 this path's own products lie 1.0 eV above the saddle. No path was converged up to one of its minima, so a higher saddle may lie there. In r²SCAN+rVV10 another proposed path, which wasn't followed, has a saddle 0.6 eV lower. It's on the prepared surface, which can rebuild to a lower form. Its own record lists a doubt.", "r²SCAN+rVV10": -0.54, "HSE06-D3(BJ)": -0.75, "rev-vdW-DF2": -0.47, "RPBE": 0.42}], "agreement": {"margin": 0.03, "all methods but RPBE": {"on_each_member's_sign": {"agree": 1, "disagree": 1, "too_close_to_tell": 1}, "on_each_pair's_order": {"agree": 3, "disagree": 0}}, "all methods": {"on_each_member's_sign": {"agree": 0, "disagree": 2, "too_close_to_tell": 1}, "on_each_pair's_order": {"agree": 2, "disagree": 1}}, "HSE06-D3(BJ) against r²SCAN+rVV10": {"on_each_member's_sign": {"agree": 2, "disagree": 0, "too_close_to_tell": 1}, "on_each_pair's_order": {"agree": 3, "disagree": 0}, "mean_difference": -0.103, "mean_absolute_difference_as_percent_of_the_mean_size": 34.8, "mean_absolute_difference_in_changes_between_members_as_percent_of_their_mean_size": 26.7}, "rev-vdW-DF2 against r²SCAN+rVV10": {"on_each_member's_sign": {"agree": 2, "disagree": 1}, "on_each_pair's_order": {"agree": 3, "disagree": 0}, "mean_difference": 0.203, "mean_absolute_difference_as_percent_of_the_mean_size": 68.5, "mean_absolute_difference_in_changes_between_members_as_percent_of_their_mean_size": 50.0}, "ωB97M-V against r²SCAN+rVV10": {"on_each_member's_sign": {"agree": 2, "disagree": 0}, "on_each_pair's_order": {"agree": 1, "disagree": 0}, "mean_difference": 0.015, "mean_absolute_difference_as_percent_of_the_mean_size": 14.3, "mean_absolute_difference_in_changes_between_members_as_percent_of_their_mean_size": 14.3}, "RPBE against r²SCAN+rVV10": {"on_each_member's_sign": {"agree": 1, "disagree": 2}, "on_each_pair's_order": {"agree": 2, "disagree": 1}, "mean_difference": 1.19, "mean_absolute_difference_as_percent_of_the_mean_size": 402.2, "mean_absolute_difference_in_changes_between_members_as_percent_of_their_mean_size": 95.0}}}, {"quantity": "the adsorption energy, in eV", "methods_and_checks": ["A model of a step in thermal atomic layer etching. Materials and reagents are varied systematically, so this pair needn't be a known or workable etch. A star marks what is bound to the surface. Each gas is the one written molecule, though some would condense or form dimers, as those of Al and Ga do strongly. Plane-wave PAW DFT on slabs in the DFT code, with no zero-point terms. A learned potential proposed the structures, r²SCAN+rVV10 converged them, and any other method is a single point on those. This sort missed our check against the temperatures at which chlorosilanes begin to exchange Cl for F on fluoride powders, which tests only an order. Over 14 cases, the path's highest point over the free reagent in r²SCAN+rVV10 put 16 of 22 like pairs (73%) in the measured order, where the mark was 75% and chance gives 50%. No other reagent or sort of surface was tested. Si(CH₃)₄, which doesn't react, lay above SiCl₄ on 5 of the 5 fluorides that have both values, where the mark was 5 of 6. No single step's measured barrier was found. RPBE has no dispersion term, so can put a state that dispersion binds, as it does a large adsorbed molecule, far too high. The methods' agreement is therefore also counted without it. A search with twice the effort and another seed led DFT to a highest saddle or a product over 0.1 eV lower in 8 of 28 repeated cases (by up to 1.19 eV), and to another sort of outcome in 3. On bare oxides alone, it found a lower one in 4 of 7. "], "members": [{"member": "CH₃", "note": "F* + Ga(CH₃)₃ → CH₃* + GaF(CH₃)₂. It's on the prepared surface, which can rebuild to a lower form. Its own record lists a doubt. ", "r²SCAN+rVV10": -0.58, "HSE06-D3(BJ)": -0.64, "rev-vdW-DF2": -0.42, "RPBE": 0.25, "ωB97M-V": -0.6}, {"member": "Cl", "note": "F* + GaCl₃ → Cl* + GaFCl₂. The gas is bound as an adduct, by its Ga to the surface's F. It's on the prepared surface, which can rebuild to a lower form. Its own record lists a doubt.", "r²SCAN+rVV10": -1.0, "HSE06-D3(BJ)": -1.04, "rev-vdW-DF2": -0.65, "RPBE": 0.41, "ωB97M-V": -1.04}, {"member": "NMe₂", "note": "No reliable value was found."}], "agreement": {"margin": 0.03, "all methods but RPBE": {"on_each_member's_sign": {"agree": 2, "disagree": 0}, "on_each_pair's_order": {"agree": 1, "disagree": 0}}, "all methods": {"on_each_member's_sign": {"agree": 0, "disagree": 2}, "on_each_pair's_order": {"agree": 0, "disagree": 1}}, "HSE06-D3(BJ) against r²SCAN+rVV10": {"on_each_member's_sign": {"agree": 2, "disagree": 0}, "on_each_pair's_order": {"agree": 1, "disagree": 0}, "mean_difference": -0.05, "mean_absolute_difference_as_percent_of_the_mean_size": 6.3, "mean_absolute_difference_in_changes_between_members_as_percent_of_their_mean_size": 4.8}, "rev-vdW-DF2 against r²SCAN+rVV10": {"on_each_member's_sign": {"agree": 2, "disagree": 0}, "on_each_pair's_order": {"agree": 1, "disagree": 0}, "mean_difference": 0.255, "mean_absolute_difference_as_percent_of_the_mean_size": 32.3, "mean_absolute_difference_in_changes_between_members_as_percent_of_their_mean_size": 45.2}, "ωB97M-V against r²SCAN+rVV10": {"on_each_member's_sign": {"agree": 2, "disagree": 0}, "on_each_pair's_order": {"agree": 1, "disagree": 0}, "mean_difference": -0.03, "mean_absolute_difference_as_percent_of_the_mean_size": 3.8, "mean_absolute_difference_in_changes_between_members_as_percent_of_their_mean_size": 4.8}, "RPBE against r²SCAN+rVV10": {"on_each_member's_sign": {"agree": 0, "disagree": 2}, "on_each_pair's_order": {"agree": 0, "disagree": 1}, "mean_difference": 1.12, "mean_absolute_difference_as_percent_of_the_mean_size": 141.8, "mean_absolute_difference_in_changes_between_members_as_percent_of_their_mean_size": 138.1}}}, {"quantity": "the reaction energy, in eV", "methods_and_checks": ["A model of a step in thermal atomic layer etching. Materials and reagents are varied systematically, so this pair needn't be a known or workable etch. A star marks what is bound to the surface. Each gas is the one written molecule, though some would condense or form dimers, as those of Al and Ga do strongly. Plane-wave PAW DFT on slabs in the DFT code, with no zero-point terms. A learned potential proposed the structures, r²SCAN+rVV10 converged them, and any other method is a single point on those. This sort missed our check against the temperatures at which chlorosilanes begin to exchange Cl for F on fluoride powders, which tests only an order. Over 14 cases, the path's highest point over the free reagent in r²SCAN+rVV10 put 16 of 22 like pairs (73%) in the measured order, where the mark was 75% and chance gives 50%. No other reagent or sort of surface was tested. Si(CH₃)₄, which doesn't react, lay above SiCl₄ on 5 of the 5 fluorides that have both values, where the mark was 5 of 6. No single step's measured barrier was found. RPBE has no dispersion term, so can put a state that dispersion binds, as it does a large adsorbed molecule, far too high. The methods' agreement is therefore also counted without it. A search with twice the effort and another seed led DFT to a highest saddle or a product over 0.1 eV lower in 8 of 28 repeated cases (by up to 1.19 eV), and to another sort of outcome in 3. On bare oxides alone, it found a lower one in 4 of 7. "], "members": [{"member": "CH₃", "note": "F* + Ga(CH₃)₃ → CH₃* + GaF(CH₃)₂. It's on the prepared surface, which can rebuild to a lower form. Its own record lists a doubt.", "r²SCAN+rVV10": 1.0, "HSE06-D3(BJ)": 0.93, "rev-vdW-DF2": 0.96, "RPBE": 1.09, "ωB97M-V": 0.97}, {"member": "Cl", "note": "F* + GaCl₃ → Cl* + GaFCl₂. It's on the prepared surface, which can rebuild to a lower form. Its own record lists a doubt.", "r²SCAN+rVV10": 0.78, "HSE06-D3(BJ)": 0.71, "rev-vdW-DF2": 0.75, "RPBE": 0.89, "ωB97M-V": 0.75}, {"member": "NMe₂", "note": "F* + Ga(NMe₂)₃ → NMe₂* + GaF(NMe₂)₂. NMe₂ is dimethylamide. It's on the prepared surface, which can rebuild to a lower form. The surface after is in the lowest form that was found with the ligand on that atom, and not the path's own. Its own record lists a doubt.", "r²SCAN+rVV10": 0.31, "rev-vdW-DF2": 0.26, "RPBE": 0.39, "HSE06-D3(BJ)": 0.18, "ωB97M-V": 0.37}], "agreement": {"margin": 0.03, "all methods but RPBE": {"on_each_member's_sign": {"agree": 3, "disagree": 0}, "on_each_pair's_order": {"agree": 3, "disagree": 0}}, "all methods": {"on_each_member's_sign": {"agree": 3, "disagree": 0}, "on_each_pair's_order": {"agree": 3, "disagree": 0}}, "HSE06-D3(BJ) against r²SCAN+rVV10": {"on_each_member's_sign": {"agree": 3, "disagree": 0}, "on_each_pair's_order": {"agree": 3, "disagree": 0}, "mean_difference": -0.09, "mean_absolute_difference_as_percent_of_the_mean_size": 12.9, "mean_absolute_difference_in_changes_between_members_as_percent_of_their_mean_size": 8.7}, "rev-vdW-DF2 against r²SCAN+rVV10": {"on_each_member's_sign": {"agree": 3, "disagree": 0}, "on_each_pair's_order": {"agree": 3, "disagree": 0}, "mean_difference": -0.04, "mean_absolute_difference_as_percent_of_the_mean_size": 5.7, "mean_absolute_difference_in_changes_between_members_as_percent_of_their_mean_size": 2.9}, "ωB97M-V against r²SCAN+rVV10": {"on_each_member's_sign": {"agree": 3, "disagree": 0}, "on_each_pair's_order": {"agree": 3, "disagree": 0}, "mean_difference": 0.0, "mean_absolute_difference_as_percent_of_the_mean_size": 5.7, "mean_absolute_difference_in_changes_between_members_as_percent_of_their_mean_size": 13.0}, "RPBE against r²SCAN+rVV10": {"on_each_member's_sign": {"agree": 3, "disagree": 0}, "on_each_pair's_order": {"agree": 3, "disagree": 0}, "mean_difference": 0.0933, "mean_absolute_difference_as_percent_of_the_mean_size": 13.4, "mean_absolute_difference_in_changes_between_members_as_percent_of_their_mean_size": 4.3}}}]}